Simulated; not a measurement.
{"fragment": "CH3Cl", "formula": "CH3Cl", "face": "Co(0001)", "about": "Part of a network of reactions for the thermal atomic layer deposition of Co on itself. The slab was cut from the crystal at rev-vdW-DF2's lattice (a = 2.478, c = 4.003 Å), and is 6.0 Å thick, with its lowest 50% of atoms held. It's a magnet in rev-vdW-DF2, with up to 1.7 μB on an atom, and the learned potentials that proposed its structures take no spin. In rev-vdW-DF2's tests of this slab with Cl, CO and an adatom, a finer k-mesh than the energies' moved an energy of adsorption by up to 0.02 eV (1.2%), a wider cell (where the site was the same) by 0.01 eV (0.7%), and more held layers by 0.02 eV (0.9%), where the percentages are of those energies' mean size. r²SCAN+rVV10 makes the clean slab a stronger magnet than rev-vdW-DF2 does (1.80 μB an atom against 1.67), and can stand apart on it: counted from CH₄ and H₂, it puts a C atom 0.67 eV higher, against at most 0.13 on the pure metals without spin.", "method": "Plane-wave PAW DFT. rev-vdW-DF2 made the structures and vibrations, from starts that learned potentials proposed, and r²SCAN+rVV10, optB88-vdW and RPBE are single points on those structures. optB88-vdW is close kin to rev-vdW-DF2, so their agreement shows little, and RPBE has no dispersion, so it binds large fragments too weakly. A star marks what is adsorbed. Each fragment is alone in its cell on a clean face, where a film that grows is crowded and rough. Energies are electronic, with no zero-point energy unless they say so. The slab is Co64, with its lowest 32 atoms held, in a cell of 0.85 nm² by 22.5 Å, with a dipole correction. Its k-mesh is 2×2 shifted for structures and 3×3 shifted for energies, which are extrapolated from a Gaussian smearing of 0.2 eV. Each energy had a search for lower electronic states. rev-vdW-DF2's also tested for a magnet, and the other methods have spin only where it found one. Free molecules and solids were relaxed in rev-vdW-DF2 too, in cells and meshes of their own, and each method has one cutoff for them and the slab. Atoms count as bonded within 1.22 times the sum of their covalent radii plus 0.1 Å, and hollows of different stacking aren't told apart. Wavenumbers are with the slab held still, so by the reduced mass the stretch of a bond to one of its atoms is too low, by up to about half where that atom is much the lighter.", "search": "The learned potential PET-MAD relaxed 40 starts, which were made by docking it at random sites. It then tried 16 changes to the lowest. Another learned potential relaxed 96 more starts. DFT relaxed 5 of the proposed structures.", "known_errors": ["Against 9 binding energies of H, O and small molecules on Ru, Rh and Ir, derived from measurements, the mean absolute error was 0.33 eV (29% of the mean size) in rev-vdW-DF2, 0.49 (43%) in r²SCAN+rVV10, 0.33 (29%) in optB88-vdW and 0.29 (25%) in RPBE. In rev-vdW-DF2, all of them were too strong. RPBE's error is mostly that of NH₃ and two alkanes, which it binds too weakly or not at all. In rev-vdW-DF2, 7 differences between them of over 0.2 eV (0.61 on average) were 25% off, and 100% had the right sign. So rev-vdW-DF2 missed our pass mark (0.2 eV and 25%, with differences under 50% off and 85% right in sign). Trends between faces are barely tested. No measured case had a halogen, a precursor or a large ligand, or was on Mo or a compound.", "A random 75 early fragments were searched again, about three times as hard and from another seed. In rev-vdW-DF2 that found a state over 0.1 eV lower (3% of a mean formation energy) in 6 of them, by at most 0.8 eV. The larger ones among them had had about 50 to 65 starts on PET-MAD, where later ones have 112."], "adsorption_energy_eV": {"reaction": "CH3Cl(g) → CH3Cl*", "rev-vdW-DF2": -0.47, "r²SCAN+rVV10": -0.56, "optB88-vdW": -0.51, "RPBE": 0.15, "range": "0.71 eV, 168% of their mean size (0.09 eV without RPBE)", "signs": "differ, but only by RPBE's"}, "formation_energy_eV": {"reaction": "CH4(g) + HCl(g) → CH3Cl* + H2(g)", "rev-vdW-DF2": 0.38, "r²SCAN+rVV10": 0.38, "optB88-vdW": 0.32, "RPBE": 1.08, "range": "0.76 eV, 141% of their mean size (0.06 eV without RPBE)", "signs": "agree"}, "desorption": {"about": "Whole, by detailed balance with an ideal gas, assuming that every collision sticks with no barrier, on 15 sites a nm². It may react sooner. The adsorbate's atoms vibrate harmonically on a rigid slab, with imaginary modes and those under 50 cm⁻¹ raised to that, which understates the entropy of what is loosely bound.", "°C": [200, 300, 400], "rev-vdW-DF2_zero_point_change_on_adsorbing_eV": 0.02, "free_energy_of_adsorption_at_10_Pa_eV": {"rev-vdW-DF2": [0.61, 0.82, 1.02], "r²SCAN+rVV10": [0.51, 0.72, 0.93], "optB88-vdW": [0.57, 0.78, 0.99]}, "log10_rate_constant_per_s": {"rev-vdW-DF2": [10.5, 11.2, 11.6], "r²SCAN+rVV10": [9.5, 10.4, 10.9], "optB88-vdW": [10.1, 10.9, 11.4], "range": [1.0, 0.8, 0.7]}, "unbound_at_this_structure_or_too_weakly_bound_for_a_rate_in": ["RPBE"]}, "in_rev-vdW-DF2": {"bonded": "Cl to 1 Co", "bonds_to_the_slab_Å": {"Cl5–Co(s)": [2.41]}, "own_bonds_Å": {"C1–H2": 1.1, "C1–H3": 1.09, "C1–H4": 1.09, "C1–Cl5": 1.82}, "bader_charge_e": 0.01, "bader_charges_e": {"C1": 0.1, "H2": 0.06, "H3": 0.06, "H4": 0.06, "Cl5": -0.27}, "work_function_eV": {"clean": 5.21, "with_it": 4.3}, "d_band_centre_of_the_bonded_atoms_when_clean_eV": -1.39, "moment_of_the_cell_μB": {"clean": 106.89, "with_it": 106.7}, "largest_move_of_a_slab_atom_Å": 0.1, "wavenumbers_cm-1": "34 44 61 113 123 149 627 979 981 1304 1406 1411 2963 3068 3084", "structure_Å": "C1 0.00 0.00 3.31; H2 0.14 -1.03 2.95; H3 0.17 0.09 4.39; H4 -0.98 0.39 3.02; Cl5 1.26 1.04 2.50; Co(s) 1.09 0.92 0.10"}, "run_times": ["a search for a fragment's poses with the learned potential PET-MAD (69 atoms): 124 s on 16 vCPUs (AMD EPYC).", "relaxations with a learned potential, and not DFT (69 atoms): 11 s on one shared H100.", "rev-vdW-DF2 relaxation of a slab, 6 runs (64 to 69 atoms): 82 to 457 s each on 16 vCPUs (AMD EPYC, Intel Xeon).", "rev-vdW-DF2 single point on a slab, with a search for lower electronic states, 3 runs (64 to 69 atoms): 134 to 294 s each on 16 vCPUs (AMD EPYC, Intel Xeon).", "r²SCAN+rVV10 single point on a slab, with a search for lower electronic states, 2 runs (64 to 69 atoms): 241 to 262 s each on 16 vCPUs (AMD EPYC).", "optB88-vdW single point on a slab, with a search for lower electronic states, 2 runs (64 to 69 atoms): 277 to 511 s each on 16 vCPUs (Intel Xeon).", "RPBE single point on a slab, with a search for lower electronic states, 2 runs (64 to 69 atoms): 124 to 159 s each on 16 vCPUs (AMD EPYC).", "rev-vdW-DF2 force constants of an adsorbate by finite differences in the DFT code (69 atoms): 827 s on 16 vCPUs (Intel Xeon)."]}